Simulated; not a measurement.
{"formula": "CoPd5Te", "space_group": "P4/mmm", "property": "electric field gradients and quadrupole couplings", "method": {"name": "r²SCAN", "program": "our DFT code", "known_error": "In our tests on 74 crystals, none a known magnet or with a U, 83 quadrupole couplings lay typically 10% from the measured ones, but small ones can be far off, and in four salts with nearly degenerate d orbitals Fe's Mössbauer splittings were mostly 1.6 to 3 times too large."}, "notes": ["The gradients are for atoms at rest. Vzz is the tensor's principal value of largest size. A coupling is the size of eQVzz/h, for the isotope's tabulated quadrupole moment Q (Stone, IAEA, INDC(NDS)-0833, 2021). A site's number counts its element's sites in the structure's order.", "Spin–orbit coupling is left out, which can move the gradients at and beside Te. In our tests it moved some heavy elements' by next to nothing, and Bi's in Bi₂Se₃ by over half.", "The gradients are those of the magnetic state, whose order, uneven filling of the orbitals or slight distortion can give a site a gradient or an asymmetry that the structure's symmetry forbids. Where it makes a site's atoms differ, the largest is given. An NQR line leaves out the hyperfine field of that order, which would split it.", "The remaining notes are on the crystal's structure and ground state.", "r²SCAN can give a metal moments that are too large, or that the real one lacks, and can choose the wrong order.", "r²SCAN puts the magnetic metals Cr, Fe and Co too low in energy beside many of their compounds, so this crystal's energy above the hull may be too high."], "caution": "Some of these results are doubtful; see the notes after them.", "values": {"sites": {"Co": {"Vzz_1e21_V_per_m2": -1.26, "asymmetry": 0.0, "Vzz_axis": "along c", "isotope": "59Co", "quadrupole_coupling_size_MHz": 12.8, "highest_NQR_line_MHz": 2.75}, "Pd1": {"Vzz_1e21_V_per_m2": -2.05, "asymmetry": 0.0, "isotope": "105Pd", "quadrupole_coupling_size_MHz": 32.7, "highest_NQR_line_MHz": 9.82}, "Pd2": {"Vzz_1e21_V_per_m2": 3.71, "asymmetry": 0.51, "isotope": "105Pd", "quadrupole_coupling_size_MHz": 59.2, "highest_NQR_line_MHz": 17.0}, "Te": {"Vzz_1e21_V_per_m2": null}}}, "structure": {"cell": {"a": 3.981, "c": 7.321}, "sites": [["Co", "1a", 0, 0, 0], ["Pd", "1c", 0.5, 0.5, 0], ["Pd", "4i", 0, 0.5, 0.2542], ["Te", "1d", 0.5, 0.5, 0.5]], "relaxed_in": "r²SCAN", "starting_structure": "a calculated one from the Alexandria database"}, "ground_state": {"method": "r²SCAN", "program": "our DFT code", "energy_above_hull_meV_per_atom": 31, "magnetic_order": "antiferromagnetic"}, "notes_on_the_results": {"notes": ["In 10²¹ V/m², Vzz comes out as −0.48 (asymmetry 0.00) at Te. That isn't given as a value, since it changes much with the k-points.", "By Löwdin's projections, Co's d orbitals hold 7.45 electrons, and dxy + dx²−y² − (dxz + dyz)/2 − dz² is −0.05, with z along the axis of Vzz. These counts move charge from anions to cations, so they compare only between sites with like neighbours, and to about 0.03 electron. A positive imbalance makes Vzz more positive, but uneven p orbitals, which aren't counted, often outweigh it.", "The gradient at Pd1 and Pd2 is what is left of large parts that cancel. In our repeats of gradients over 0.3 × 10²¹ V/m² that passed our other checks, our DFT code's and VASP's sizes differed by over a quarter at 3 of 36 sites of Pd and 12 of 55 of Pt.", "At Pd1 and Pd2, a coarser mesh of k-points may change the gradient by up to a quarter, or by 0.04 × 10²¹ V/m² where it is small."]}, "run_times": {"this_property": ["Our DFT code, r²SCAN single point with electric field gradients, 2 runs (14 atoms, spin-polarised): 17 s (392 k-points) and 64 s (768 k-points) on 16 vCPUs.", "Our DFT code, r²SCAN single point (14 atoms, 392 k-points, spin-polarised): 17 s on 16 vCPUs (AMD EPYC).", "Together these used 26 vCPU-minutes."]}}